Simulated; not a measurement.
{"formula": "Y2ZrIn", "space_group": "P4/mmm", "property": "optical response and colour of a metal", "method": {"name": "r²SCAN", "program": "dft", "known_error": "In our tests on 21 metals, its reflectance near 633 nm missed the measured one by 4 percentage points in the median, but by 19 to 28 in copper, TiN and AuAl₂, and in an earlier test by 38 in VN."}, "notes": ["The spectrum is that of independent particles, without local fields or spin–orbit coupling. The free electrons' damping isn't calculated, but taken as 0.1 eV. The transitions between bands are smeared by 0.1 eV, and their lifetimes, which would smooth peaks and dips, are left out.", "A reflectance is a flat surface's at normal incidence, and the colour is that of its mirror reflection in daylight. They and ε are means over polarisations. The film is free-standing and has that mean ε, and the sunlight is AM1.5G. The sphere is far smaller than the wavelength, and a value for a range is a mean over photon energy.", "These are the figures of the magnetic order that is given, and can change much with that order. The plasma energy and colour can be far off if the moments are false.", "The lowest plasmon is taken as the first energy at which ε₁ rises through zero with an ε₂ under 2, or under 5 if that zero is sharp. The strongest peak of energy loss can lie far higher. Over 8 eV ε₁ often grazes zero, so the plasmon can be many eV wide, and another zero could have counted. Its energy hasn't been tested against measurement.", "The remaining notes are on the crystal's structure and ground state.", "r²SCAN can give a metal moments that are too large, or that the real one lacks, and can choose the wrong order."], "structure": {"cell": {"a": 4.781, "c": 4.695}, "sites": [["Y", "2e", 0, 0.5, 0.5], ["Zr", "1a", 0, 0, 0], ["In", "1c", 0.5, 0.5, 0]], "relaxed_in": "r²SCAN", "starting_structure": "a calculated one from the Alexandria database"}, "values": {"unscreened_plasma_energy_of_free_electrons_eV": 2.26, "least_unscreened_plasma_energy_over_polarisations_eV": 2.03, "polarisation_of_plasmon_and_onset": "along c", "lowest_plasmon_eV": 13.27, "interband_onset_eV": null, "reflectance_percent": {"450 nm": 46, "550 nm": 56, "633 nm": 58, "650 nm": 59}, "permittivity_at_633_nm": {"ε1": -4.5, "ε2": 18}, "interband_ε2": {"0.5 eV": 61, "0.75 eV": 37, "1 eV": 29, "1.25 eV": 31, "1.5 eV": 30, "2 eV": 18, "3 eV": 9.6, "5 eV": 6.7}, "plasmonic_quality_−ε1/ε2_at_633_nm": 0.24, "colour_CIELAB": {"L*": 79, "a*": 0, "b*": 9, "C*": 9}, "sunlight_absorbed_by_an_opaque_piece_percent": 44, "daylight_through_a_10_nm_film_percent": 29, "width_of_hyperbolic_range_eV": 0.0, "absorption_of_a_small_sphere_in_water_um2_per_um3": {"400 to 700 nm": 20, "700 to 1350 nm": 4.5}, "mean_interband_ε2_from_800_to_2500_nm": 35}, "ground_state": {"method": "r²SCAN", "program": "dft", "energy_above_hull_meV_per_atom": 116, "magnetic_order": "antiferromagnetic"}, "notes_on_the_results": {"notes": ["The free electrons' plasma energy is 2.26 eV (2.0 across c and 2.7 along c). The plasmon is given for light polarised along c, where the crystal conducts best. That polarisation's ε₁ first rises through zero at 0.62 eV, but with an ε₂ of 36 that is too damped to count as a plasmon. The lowest zero that is sharp, or has little loss, is the plasmon at 13.27 eV.", "For light polarised along c, the ε₂ of the transitions between bands is already over 1 at 0.3 eV, the lowest energy that is looked at, so no onset is given. A clear window, in which it stays under 1 just above the plasmon, is looked for only where the plasmon lies under 5 eV.", "At 633 nm, depending on the polarisation, it reflects 56% across c and 61% along c, a contrast of 5 points.", "The absorption of a small sphere of it in water has no strong, clear peak between 0.5 and 5 eV, but rises to 72 μm² per μm³ by 5 eV. The sphere's plasmon needs ε₁ near −3.5 and a small ε₂.", "From 5.12 eV to 5.66 eV, ε₁ is negative for one polarisation and positive for another, and that is the widest of several such stretches. But to count as hyperbolic it has to be larger in size than ε₂ in both, and no such range is 0.05 eV wide. Within that stretch it comes nearest at 5.44 eV, where ε is −2.2 + 6.3i across c and 1.2 + 7.2i along c."]}, "run_times": {"this_property": ["r²SCAN single point with independent-particle optics (8 atoms, 980 k-points, 245-point k-mesh for the optics, 138 bands, k·p interpolation between the k-points, spin-polarised): 55 s on 16 vCPUs (Intel Xeon)."]}}